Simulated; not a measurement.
{"formula": "Mg14CdZnO16", "space_group": "P4/mmm", "property": "vacancy", "of": {"defect": "O vacancy", "site": ["O", "1a", 0, 0, 0], "charge": 0}, "method": {"name": "r²SCAN supercell, relaxed in a fixed cell", "program": "dft", "known_error": "In 25 pure metals the vacancy's energy was 0.3 eV from the measured one on average and up to 1.1 eV off, and O's in twelve oxides 0.8 eV and up to 1.9; no alloy or metallic compound was checked, and of magnetic compounds only two oxides, whose O vacancies were 0.3 and 0.9 eV too high."}, "notes": ["It is in a supercell of 128 atoms that repeats every 12.0 Å.", "In the compound the chemical potential of O is at most its element's, and wherever it is lower, the vacancy costs less by as much.", "Only the neutral defect was calculated, though in a crystal with a gap a charged one may cost less.", "An element's sites are numbered in the order in which the structure lists them.", "The remaining notes are on the crystal's structure and ground state.", "The gap in r²SCAN is typically 20 to 30% too narrow, by our tests."], "values": {"formation_energy_with_its_atom_put_in_its_element_eV": 4.34, "the_same_with_no_atom_moved_eV": 5.55, "element_as": "O₂ molecules", "change_of_net_moment_muB": 0.0}, "structure": {"cell": {"a": 8.503, "c": 4.259}, "sites": [["Mg", "2e", 0, 0.5, 0.5], ["Mg", "4k", 0.2526, 0.2526, 0.5], ["Mg", "4l", 0.2554, 0, 0], ["Mg", "4n", 0.2507, 0.5, 0], ["Cd", "1b", 0, 0, 0.5], ["Zn", "1d", 0.5, 0.5, 0.5], ["O", "1a", 0, 0, 0], ["O", "1c", 0.5, 0.5, 0], ["O", "2f", 0, 0.5, 0], ["O", "4j", 0.2499, 0.2499, 0], ["O", "4m", 0.265, 0, 0.5], ["O", "4o", 0.2495, 0.5, 0.5]], "relaxed_in": "r²SCAN", "starting_structure": "a calculated one from the Materials Project"}, "ground_state": {"method": "r²SCAN", "program": "dft", "energy_above_hull_meV_per_atom": 37, "magnetic_order": "none"}, "notes_on_the_results": {"notes": ["Of the sites that DFT relaxed, the cheapest is O1.", "Relaxing moves the nearest atoms: 2 Cd by 0.51 Å inwards; 4 Mg by 0.15 Å outwards. The only distance that shortens by 0.4 Å or more, to under 3.6 Å, is Cd–Cd, from 4.26 to 3.24 Å.", "The crystal's gap in r²SCAN is 3.64 eV, and the vacancy leaves 2.0 electrons in it, about 0.5 eV above the valence band.", "A learned potential (PET-OMat) gave DFT its first guess, and found no other low minimum by pushing the atoms around this vacancy. From the undistorted crystal, DFT reached the same energy. Further sites were relaxed only with that potential, which puts O5, O2, O6 and 2 more higher, though it can misrank them."]}, "run_times": {"this_property": ["The learned potential PET-OMat, relaxations of a supercell with a vacancy (127 atoms, 6 defect positions): 51 s on 16 vCPUs (Intel Xeon).", "r²SCAN relaxation in a fixed cell, 3 runs (2×2×2 k-mesh): from 22 s (127 atoms, 5 steps) to 33 s (127 atoms, 6 steps) on 16 vCPUs (AMD EPYC), summing to 79 s.", "r²SCAN single point, 6 runs (127 atoms): from 16 s (2×2×2 k-mesh) to 43 s (2×2×2 k-mesh, spin-polarised) on 16 vCPUs (AMD EPYC), summing to 2.8 min.", "r²SCAN single point, 2 runs (32 atoms): 13 s (32 k-points) and 17 s (64 k-points) on 4 vCPUs (AMD EPYC).", "Together these used 82 vCPU-minutes.", "Its runs, timed or not, include those on the perfect crystal, but not any shared ones behind its element's energy."]}}